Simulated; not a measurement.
{"formula": "ZrTi2NiPd3As4", "space_group": "Pm", "property": "band gap", "method": {"name": "HSE06, without phonons or spin–orbit coupling", "program": "dft", "known_error": "In our tests HSE06 closed several narrow gaps, of up to 0.3 eV, and an optical one of 0.75 eV. A zero can also be false where the real crystal has a lower symmetry."}, "caution": "The crystal's structure or ground state is in some doubt; see the notes after the results.", "values": {"band_gap_eV": 0.0}, "structure": {"cell": {"a": 6.42, "b": 3.831, "c": 7.442, "beta": 90.19}, "sites": [["Zr", "1a", 0, 0, 0], ["Ti", "1b", 0.0774, 0.5, 0.6185], ["Ti", "1b", 0.5654, 0.5, 0.488], ["Ni", "1b", 0.168, 0.5, 0.2557], ["Pd", "1a", 0.3782, 0, 0.7374], ["Pd", "1a", 0.9122, 0, 0.3707], ["Pd", "1b", 0.6726, 0.5, 0.872], ["As", "1a", 0.3079, 0, 0.4018], ["As", "1a", 0.7896, 0, 0.6781], ["As", "1b", 0.2837, 0.5, 0.9441], ["As", "1b", 0.7594, 0.5, 0.1949]], "relaxed_in": "r²SCAN", "starting_structure": "a calculated one from the Open Quantum Materials Database"}, "ground_state": {"method": "r²SCAN", "program": "dft", "energy_above_hull_meV_per_atom": 27, "band_gap_eV": 0.0, "magnetic_order": "none"}, "notes_on_the_results": {"notes": ["The valence and conduction bands overlap, by at least 0.22 eV.", "The remaining notes are on the crystal's structure and ground state.", "The ground state's bands, in r²SCAN, touch or overlap only slightly, and that functional can close a real gap."]}, "run_times": {"this_property": ["HSE06 single point with band energies (11 atoms, 105 k-points, bands at 18 k-points): 50 s on 16 vCPUs (AMD EPYC)."]}}